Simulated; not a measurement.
{"formula": "PdAg12Au3", "space_group": "P4/mmm", "property": "electric field gradients and quadrupole couplings", "method": {"name": "r²SCAN", "program": "dft", "known_error": "In our tests on 74 crystals, 83 quadrupole couplings of various elements lay typically 10% from the measured ones, and within 25% four times in five, though small ones can be far off."}, "notes": ["Spin–orbit coupling is left out, which can move the gradients at and beside Au. In our tests it moved some heavy elements' by next to nothing, and Bi's in Bi₂Se₃ by over half."], "caution": "Some of these results are doubtful; see the notes after them.", "values": {"sites": null}, "structure": {"cell": {"a": 4.095, "c": 16.343}, "sites": [["Pd", "1a", 0, 0, 0], ["Ag", "1c", 0.5, 0.5, 0], ["Ag", "1d", 0.5, 0.5, 0.5], ["Ag", "2h", 0.5, 0.5, 0.2478], ["Ag", "4i", 0, 0.5, 0.1217], ["Ag", "4i", 0, 0.5, 0.3739], ["Au", "1b", 0, 0, 0.5], ["Au", "2g", 0, 0, 0.2476]], "relaxed_in": "r²SCAN", "starting_structure": "a calculated one from the Alexandria database"}, "ground_state": {"method": "r²SCAN", "program": "dft", "energy_above_hull_meV_per_atom": 2, "magnetic_order": "none"}, "notes_on_the_results": {"notes": ["The gradients are for atoms at rest. Vzz is the tensor's principal value of largest size, in 10²¹ V/m², and η its asymmetry. C_Q is the size of eQVzz/h, for ¹⁹⁷Au, which has spin 3/2 and Q = +547 mb (Stone, IAEA, INDC(NDS)-0833, 2021). A site's number counts its element's sites in the structure's order. None is given as a value, since a gradient at Au didn't settle.", "The gradient at Au1 didn't settle, since its Vzz of about +0.03 changes by 0.11 on a coarser mesh of k-points.", "The gradient at Au2 didn't settle, since its Vzz of about −0.24 changes by 0.23 on a coarser mesh of k-points.", "Vzz at other sites: Pd −0.13, Ag1 +3.49, Ag2 +3.03, Ag3 +3.08, Ag4 +3.20, Ag5 +2.88. Vzz at Pd is unsure, since it changes much with the k-points.", "At another element's site that isn't called unsure, a coarser mesh of k-points may change the gradient by up to a quarter, or by 0.04 × 10²¹ V/m² where it is small."]}, "run_times": {"this_property": ["r²SCAN single point with electric field gradients (16 atoms, 676 k-points, 800 eV cutoff): 29 s on 16 vCPUs (AMD EPYC).", "r²SCAN single point with electric field gradients (16 atoms, 324 k-points, 800 eV cutoff): 3.1 min on 4 vCPUs (Intel Xeon).", "Together these used 20 vCPU-minutes."]}}